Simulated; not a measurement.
{"formula": "Mn2CoGe", "space_group": "Imm2", "property": "surface energy and work function", "of": {"face": "(0 1 1)", "terminations": ["half a plane of Mn, with Mn at 0.89 Å and Co at 1.77 Å beneath it as cut", "half a plane of Mn, with Ge at 0.91 Å beneath it as cut"]}, "method": {"name": "r²SCAN on a slab", "program": "dft", "known_error": "In our r²SCAN tests on four faces of Fe and Ni, work functions were 0.25 to 1.0 eV too low, and Fe's mean surface energy matched measurement; other magnets' are untested."}, "notes": ["The slab was started in the crystal's magnetic order, and no other was tried at the face.", "The surface stress is rough: in our test on one face of a metal, it went from 0.8 to 1.9 N/m with the mesh and the thickness.", "The moments are sizes, for each element's outermost atoms, however deep those lie. Each is within a sphere whose radius is about 0.4 of its atom's shortest bond, so a change in that bond at the face changes the value by that alone.", "The cut leaves half of one plane on each side, and a face that ends in a whole plane can have very different values.", "The cut breaks 27.1 Mn–Ge (2.59 to 2.77 Å), 20.3 Mn–Co (2.59 to 2.81 Å), 13.5 Mn–Mn (2.58 to 2.81 Å) and 6.8 Co–Ge (2.83 Å) bonds per nm², for the two new faces together.", "The slab's two sides differ, so its energy and stress are their means, and any pair of numbers is in the order of the terminations.", "The slab is bare and stoichiometric. A learned potential (PET-OMat) chose its cut and starting positions, from which r²SCAN relaxed it, with its middle held. A reconstruction may have been missed, and no other thickness was tried.", "The remaining notes are on the crystal's structure and ground state.", "r²SCAN puts the magnetic metals Cr, Fe and Co too low in energy beside many of their compounds, so one that has been made can seem unstable, most of all where that element is among its competing phases.", "r²SCAN can give a metal moments that are too large, or that the real one lacks, and can choose the wrong order.", "r²SCAN's large moments on Mn made several metals' volumes over 5% too large in our tests."], "caution": "The crystal's structure or ground state is in some doubt; see the notes after the results.", "values": {"mean_surface_energy_J_per_m2": 1.61, "work_function_eV": [3.81, 4.04], "mean_tensile_surface_stress_averaged_over_directions_N_per_m": 2.7, "outer_atoms_move_out_from_slab_middle_A": [{"Mn": -0.03}, {"Mn": -0.1}], "moment_within_spheres_of_topmost_atoms_μB": [{"Mn": 4.1, "Co": {"least": 1.44, "greatest": 1.82}}, {"Mn": 3.96, "Co": 1.81}], "their_moment_within_spheres_in_the_crystal_μB": [{"Mn": 3.5, "Co": 1.79}, {"Mn": 3.5, "Co": 1.79}]}, "structure": {"cell": {"a": 3.333, "b": 3.971, "c": 7.92}, "sites": [["Mn", "2a", 0, 0, 0], ["Mn", "2b", 0, 0.5, 0.2506], ["Co", "2a", 0, 0, 0.5024], ["Ge", "2b", 0, 0.5, 0.7565]], "relaxed_in": "r²SCAN", "starting_structure": "a calculated one from the Materials Project", "slab": {"atoms": 32, "thickness_A": 14.2, "surface_cell": {"a": 3.33, "b": 8.86, "gamma": 90.0}}}, "ground_state": {"method": "r²SCAN", "program": "dft", "energy_above_hull_meV_per_atom": 76, "magnetic_order": "antiferromagnetic"}, "notes_on_the_results": {"notes": ["Another cut of this face gives 1.71 J/m², as the mean of its two sides.", "The remaining notes are on the crystal's structure and ground state.", "The crystal's relaxation began in space group F-43m with 4 atoms in the primitive cell, and didn't keep that symmetry.", "Against the structure on which the magnetic orders were first compared, the lowest one's relaxation strains the crystal by up to 27.9%."]}, "run_times": {"this_property": ["The learned potential PET-OMat, first guess at the structure, which DFT may not use (8 atoms): 9 s on 4 vCPUs (AMD EPYC).", "The learned potential PET-OMat, screening and relaxations of candidate slabs, 3 runs (at most 96 atoms): from 33 s (1 face) to 2.2 min (13 faces) on 16 vCPUs, summing to 3.5 min.", "r²SCAN relaxation in a fixed cell, 4 runs (spin-polarised, cell with vacuum): from 10 min (24 atoms, 55 k-points, 5 steps) to 32 min (32 atoms, 55 k-points, 6 steps) on 16 vCPUs, summing to 76 min.", "r²SCAN relaxation in a fixed cell (24 atoms, 110 k-points, spin-polarised, cell with vacuum, 10 steps): 97 min on 32 vCPUs (Intel Xeon).", "r²SCAN single point, 7 runs (spin-polarised): from 1.7 min (8 atoms, 2,142 k-points) to 14 min (32 atoms, 119 k-points, cell with vacuum) on 16 vCPUs, summing to 47 min.", "r²SCAN single point (24 atoms, 238 k-points, spin-polarised, cell with vacuum): 69 min on 32 vCPUs (Intel Xeon).", "r²SCAN relaxation in a fixed cell, with its SCF unconverged (24 atoms, 110 k-points, spin-polarised, cell with vacuum, 3 steps): 22 min on 16 vCPUs (AMD EPYC).", "r²SCAN single point, with its SCF unconverged (24 atoms, 238 k-points, spin-polarised, cell with vacuum): 17 min on 16 vCPUs (AMD EPYC).", "Together these used 133 vCPU-hours.", "These runs were for 5 cuts of its faces together."]}}